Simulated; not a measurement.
{"formula": "FeCoGa2", "space_group": "I4/mmm", "property": "optical response and colour of a metal", "method": {"name": "r²SCAN", "program": "dft", "known_error": "In our tests on 21 metals, its reflectance near 633 nm missed the measured one by 4 percentage points in the median, but by 19 to 28 in copper, TiN and AuAl₂, and in an earlier test by 38 in VN."}, "notes": ["The spectrum is that of independent particles, without local fields or spin–orbit coupling. The free electrons' damping isn't calculated, but taken as 0.1 eV. The transitions between bands are smeared by 0.1 eV, and their lifetimes, which would smooth peaks and dips, are left out.", "A reflectance is a flat surface's at normal incidence, and the colour is that of its mirror reflection in daylight. They and ε are means over polarisations. The film is free-standing and has that mean ε, and the sunlight is AM1.5G. The sphere is far smaller than the wavelength, and a value for a range is a mean over photon energy.", "These are the figures of the magnetic order that is given, and can change much with that order. The plasma energy and colour can be far off if the moments are false.", "The lowest plasmon is taken as the first energy at which ε₁ rises through zero with an ε₂ under 2, or under 5 if that zero is sharp. The strongest peak of energy loss can lie far higher. Over 8 eV ε₁ often grazes zero, so the plasmon can be many eV wide, and another zero could have counted. Its energy hasn't been tested against measurement.", "The remaining notes are on the crystal's structure and ground state.", "r²SCAN puts the magnetic metals Cr, Fe and Co too low in energy beside many of their compounds, so one that has been made can seem unstable, most of all where that element is among its competing phases.", "r²SCAN can give a metal moments that are too large, or that the real one lacks, and can choose the wrong order."], "caution": "The crystal's structure or ground state is in some doubt; see the notes after the results.", "structure": {"cell": {"a": 3.906, "c": 6.382}, "sites": [["Fe", "2a", 0, 0, 0], ["Co", "2b", 0, 0, 0.5], ["Ga", "4d", 0, 0.5, 0.25]], "relaxed_in": "r²SCAN", "starting_structure": "a calculated one from the Alexandria database"}, "values": {"unscreened_plasma_energy_of_free_electrons_eV": 2.99, "least_unscreened_plasma_energy_over_polarisations_eV": 2.93, "polarisation_of_plasmon_and_onset": "none, as they are those of the mean ε", "lowest_plasmon_eV": 18.43, "interband_onset_eV": null, "reflectance_percent": {"450 nm": 47, "550 nm": 48, "633 nm": 54, "650 nm": 54}, "permittivity_at_633_nm": {"ε1": 1.4, "ε2": 22}, "interband_ε2": {"0.5 eV": 18, "0.75 eV": 30, "1 eV": 26, "1.25 eV": 32, "1.5 eV": 31, "2 eV": 21, "3 eV": 12, "5 eV": 11}, "colour_CIELAB": {"L*": 75, "a*": 2, "b*": 3, "C*": 4}, "sunlight_absorbed_by_an_opaque_piece_percent": 47, "daylight_through_a_10_nm_film_percent": 25, "width_of_hyperbolic_range_eV": 0.0, "absorption_of_a_small_sphere_in_water_um2_per_um3": {"400 to 700 nm": 14, "700 to 1350 nm": 4.0}, "mean_interband_ε2_from_800_to_2500_nm": 29}, "ground_state": {"method": "r²SCAN", "program": "dft", "energy_above_hull_meV_per_atom": 103, "magnetic_order": "antiferromagnetic"}, "notes_on_the_results": {"notes": ["The free electrons' plasma energy is 2.99 eV (3.0 across c and 2.9 along c). The mean ε₁ first rises through zero at 0.42 eV, but with an ε₂ of 23 that is too damped to count as a plasmon. The lowest zero that is sharp, or has little loss, is the plasmon at 18.43 eV.", "Up to 8 eV, the mean ε₂ of the transitions between bands has local peaks of 33 at 1.4 eV and 16 at 6.3 eV. It is already over 1 at 0.3 eV, the lowest energy that is looked at, so no onset is given. A clear window, in which it stays under 1 just above the plasmon, is looked for only where the plasmon lies under 5 eV.", "At 633 nm, by axis, ε is 1.0 + 17i across c and 2.2 + 33i along c. Depending on the polarisation, it reflects 50% across c and 60% along c, a contrast of 10 points.", "The absorption of a small sphere of it in water has no strong, clear peak between 0.5 and 5 eV, but rises to 36 μm² per μm³ by 5 eV. The sphere's plasmon needs ε₁ near −3.5 and a small ε₂.", "From 2.26 eV to 3.42 eV, ε₁ is negative for one polarisation and positive for another, and that is the widest of several such stretches. But to count as hyperbolic it has to be larger in size than ε₂ in both, and no such range is 0.05 eV wide. Within that stretch it comes nearest at 2.84 eV, where ε is 3.1 + 11i across c and −2.5 + 17i along c.", "The remaining notes are on the crystal's structure and ground state.", "The crystal's relaxation began in space group Fm-3m with 4 atoms in the primitive cell, and didn't keep that symmetry.", "Another structure of this formula, one from the Materials Project in space group P4/mmm, lies 11 meV per atom below the crystal.", "Against the structure on which the magnetic orders were first compared, the lowest one's relaxation strains the crystal by up to 10.0%."]}, "run_times": {"this_property": ["r²SCAN single point with independent-particle optics (8 atoms, 968 k-points, 52 empty bands, spin-polarised): 36 min on 4 vCPUs (AMD EPYC)."]}}